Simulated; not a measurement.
{"formula": "InSiTe3", "space_group": "P-31m", "property": "point defect", "of": {"defect": "In vacancy"}, "method": {"name": "r²SCAN+rVV10 supercell at one k-point, searched from several starting structures in PBEsol, corrected for its size, and set against HSE06's band edges", "program": "VASP 6.6.1, with our DFT code for the band edges and the permittivity, and pydefect 0.10.1 for the correction", "known_error": "This sort of defect wasn't checked systematically, but donors' levels deeper than 0.1 eV were 0.4 eV from measured ones on average, and anion vacancies' 0.6 eV; formation energies were 0.5 eV off for Schottky and Frenkel pairs, nearly all in halides, and a like calculation of neutral oxygen vacancies was 0.8 eV off."}, "notes": ["Charges from +3 to −3 were calculated, in a supercell of 50 atoms whose images lie 10.1 Å apart. There, at one mean-value k-point, away from Γ, VASP relaxed 24 defect structures with PBEsol, and then, with r²SCAN+rVV10, the best at each charge that the defect held. A relaxation stops, often at its first step in the second functional, once it is predicted to gain under 4 meV more in the first or 8 meV in the second, and that gain is counted. One that runs out of steps may have up to 50 meV left. The size correction (after Kumagai and Oba) uses a static permittivity of 9 to 21 by axis.", "The remaining notes are on the crystal's structure and ground state.", "Without spin–orbit coupling, a narrow gap in r²SCAN+rVV10 of a compound of Sb, Te, Hg or Tl can be too wide as well as too narrow.", "With spin–orbit coupling a gap in r²SCAN+rVV10 is usually too narrow, so it needn't be nearer the real one than the gap without."], "caution": "Some of these results are doubtful; see the notes after them.", "values": {"stable_charges": null, "transition_levels": null, "formation_energy_with_fermi_level_at_valence_band_top_eV": null, "formation_energy_with_fermi_level_in_mid_gap_eV": null}, "structure": {"cell": {"a": 7.076, "c": 7.212}, "sites": [["In", "2c", "1/3", "2/3", 0], ["Si", "2e", 0, 0, 0.1602], ["Te", "6k", 0.3389, 0, 0.2627]], "relaxed_in": "r²SCAN+rVV10", "starting_structure": "a calculated one from the Materials Project"}, "ground_state": {"method": "r²SCAN+rVV10", "program": "our DFT code", "energy_above_hull_meV_per_atom": 0, "magnetic_order": "none"}, "notes_on_the_results": {"notes": ["The band edges are HSE06's, by our DFT code, 1.0 eV apart. Aligned by the mean electrostatic potential, HSE06's valence-band top lies 0.20 eV below r²SCAN+rVV10's, and its conduction-band bottom 0.11 eV above r²SCAN+rVV10's, whose gap is 0.64 eV with the supercell's settings. These values leave out spin–orbit coupling, which narrows the ground state's gap by 0.10 eV. Unless it is said below, a deep level stays put while those edges move, so its depth changes by that edge's shift.", "The defect's levels aren't settled, since at a charge of +3 the whole cell rearranged. Started from the same rearrangement, the perfect supercell gains nothing that matters in PBEsol, so the rearrangement is the defect's own, and reaches too far for this cell.", "The study goes on without counting those runs of the defect, so none of the numbers below is settled. As the Fermi level rises through the gap, the defect's charge goes from +1 to 0, then −2, then −3. (+1/0) lies 0.33 eV above the valence-band top and 0.63 eV below the conduction-band bottom. (0/−2) lies 0.45 eV above the valence-band top and 0.51 eV below the conduction-band bottom. It takes more than one electron at once, but there the charge −1 lies 0.05 eV higher, so near that a negative U isn't shown. (−2/−3) lies 0.80 eV above the valence-band top and 0.16 eV below the conduction-band bottom.", "At a charge of +1, its 6 nearest Te (at first 3.01 Å away) move by up to 0.7 Å outwards and 0.9 Å inwards. At a charge of 0, with one unpaired electron and 77% of the atoms' spin on two Te, its 6 nearest Te (at first 3.01 Å away) move by up to 0.3 Å outwards and 0.8 Å inwards. At a charge of −2, with one unpaired electron and 62% of the atoms' spin on three Te, its 6 nearest Te (at first 3.01 Å away) move by under 0.05 Å on average. At a charge of −3, its 6 nearest Te (at first 3.01 Å away) move by under 0.05 Å on average.", "Formation energy, not settled: 1.73 eV with the Fermi level in mid-gap (1.47 eV at the valence-band top and 0.62 eV at the conduction-band bottom), under the conditions of growth that favour the defect most, with a chemical potential, counted from the element at 0 K, of −1.25 eV for In, in equilibrium with elemental Te and solid Si₂Te₃ from our own calculations. Under the conditions that favour it least, it costs 0.64 eV more.", "At a charge of −1 the defect can capture a hole from the valence-band top, which frees 0.50 eV. Its luminescence isn't settled, since its levels aren't, so these numbers are only for information. The atoms then move, by 6.0 amu^½ Å in mass-weighted distance, and give 0.21 eV to phonons, so the emission peaks at 0.29 eV. Of that relaxation, 0.05 eV is the correction for the cell's size, mostly for the ions' polarisation beyond it. The motion and its forces are only those within the cell. By the forces that set off that motion, the phonons' mean energy is 17 meV, and so the Huang–Rhys factor is 13. That makes the band 0.14 eV wide at half its height in the cold, and 0.25 eV at 300 K. The two states' parabolas cross 0.10 eV up, which is the classical barrier to capture without light. Any error in HSE06's gap passes into these energies. This capture is at the level (0/−1), 0.50 eV above the valence-band top and 0.45 eV below the conduction-band bottom. That isn't among the levels above, since the state at a charge of −1 misses being stable by 0.05 eV where it comes nearest. In that state, its 6 nearest Te (at first 3.01 Å away) move by up to 0.1 Å outwards and 0.7 Å inwards.", "At a charge of +3 at least one starting structure didn't settle, or rearranged the whole cell, and is left out. That near the conduction-band bottom, and at so high a charge, (−2/−3) may not lie in the gap at all, given the error of the correction for the cell's size.", "These further numbers aren't settled. Another state at a charge of +3 isn't counted, since the whole cell rearranged. If it is counted, then by r²SCAN+rVV10's own states, at +3, +1, 0, −1, −2 and −3, the uncounted state at a charge of +3 misses being stable by 0.14 eV."]}, "run_times": {"this_property": ["Our DFT code, r²SCAN single point, 2 runs (10 atoms): 5 s (4×4×4 k-mesh) and 7 s (150 k-points) on 4 vCPUs (AMD EPYC).", "Our DFT code, r²SCAN single point with band energies (10 atoms, 81 k-points, bands at 66 k-points): 5 s on 16 vCPUs (AMD EPYC).", "Our DFT code, r²SCAN single point with band energies, 4 runs (10 atoms): from 6 s (4×4×4 k-mesh, bands at 4 k-points) to 8 s (81 k-points, bands at 33 k-points) on 4 vCPUs (AMD EPYC), summing to 29 s.", "Our DFT code, HSE06 single point with band energies (10 atoms, 4×4×4 k-mesh, bands at 3 k-points): 86 s on 16 vCPUs (AMD EPYC).", "Our DFT code, r²SCAN DFPT Γ-point phonons, permittivity and Born charges with their ground state (10 atoms, 81 k-points, 192-point k-mesh for the density and further k-points of its own for the field's response): 76 s on 16 vCPUs (AMD EPYC).", "pydefect, finite-size charge corrections, 28 runs: 2 to 3 s each on 4 vCPUs (AMD EPYC), summing to 77 s.", "Its runs, timed or not, include those on the perfect crystal, and any on an element, but not those behind its hull of competing phases."]}}